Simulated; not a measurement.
{"formula": "Cu5Ge", "space_group": "C2/m", "property": "relaxed structure and formation energy", "method": {"name": "r²SCAN", "program": "dft", "known_error": "On alloys and other crystals with few anions or none in our tests, it missed measured formation enthalpies by 0.05 eV per atom and volumes by 1.5% on average. Its competing phases and elements may have used one too. Put on one zero, their energies agreed within 0.13 meV per atom in nine of ten, but about one magnetic run in fifty ended in another state."}, "notes": ["A learned potential took the relaxation's first steps, and DFT finished it. No distortion of lower symmetry was looked for, except any that an order of spins or orbitals brings, so the crystal may be unstable against one.", "The hull is built from a list of measured and predicted phases of these elements, in the same method. Most of those were relaxed by a learned potential and then loosely by DFT, which in a few left the potential's cell as it was.", "In our tests the cohesive energies of 22 transition metals missed by 0.4 eV per atom on average, and a compound carries its elements' errors in proportion.", "The states at the Fermi level are averaged over about 0.1 eV.", "A label such as Cu1 counts that element's sites, in the structure's order.", "The formation energy is relative to fcc Cu and diamond Ge.", "Our list of phases has no other structure of this formula, so none was compared."], "values": {"formation_energy_eV_per_atom": 0.017, "energy_above_hull_meV_per_atom": 17, "cohesive_energy_eV_per_atom": 3.87, "band_gap_eV": 0.0, "states_at_fermi_level_per_eV_per_atom": 0.28, "unenhanced_sommerfeld_coefficient_mJ_per_K2_per_mol_of_atoms": 0.67, "density_g_per_cm3": 8.98, "volume_Å3_per_atom": 12.03, "magnetic_order": "none", "dimensions_of_bonding": 3, "is_polar": false, "nearest_neighbours_Å": {"Cu–Cu": 2.51, "Cu–Ge": 2.52}, "neighbours": {"Cu1": "2 Ge at 2.56 Å and 10 Cu (4 at 2.56 and 6 at 2.57 Å) [cuboctahedron]", "Cu2": "9 Cu at 2.51 to 2.62 Å and 3 Ge (1 at 2.52 and 2 at 2.62 Å) [cuboctahedron]", "Cu3": "10 Cu at 2.51 to 2.62 Å and 2 Ge at 2.57 Å [cuboctahedron]", "Ge": "12 Cu at 2.52 to 2.62 Å [cuboctahedron]"}, "shortest_distances_of_other_pairs_Å": {"Ge–Ge": 3.68}, "lowest_mixture_of_other_formulas": [{"formula": "Cu", "share_of_atoms": 0.833}, {"formula": "Ge", "share_of_atoms": 0.167}], "energy_above_that_mixture_meV_per_atom": 17}, "structure": {"cell": {"a": 8.09, "b": 3.684, "c": 5.127, "beta": 109.12}, "sites": [["Cu", "2a", 0, 0, 0], ["Cu", "4i", 0.3295, 0, 0.671], ["Cu", "4i", 0.3365, 0, 0.1637], ["Ge", "2c", 0, 0, 0.5]], "relaxed_in": "r²SCAN", "before_relaxation": {"source": "a calculated one from the Alexandria database", "space_group": "C2/m", "cell": {"a": 8.217, "b": 3.68, "c": 5.229, "beta": 108.22}, "sites": [["Cu", "2a", 0, 0, 0], ["Cu", "4i", 0.3303, 0, 0.6704], ["Cu", "4i", 0.335, 0, 0.1624], ["Ge", "2c", 0, 0, 0.5]]}}, "notes_on_the_results": {"notes": ["The relaxed crystal is itself among the listed phases, one from Alexandria.", "No lower state came from starting with parallel spins."]}, "run_times": {"relaxation_and_ground_state": ["The learned potential PET-MAD, first guess at the structure, which DFT may not use (6 atoms): 11 s on 4 vCPUs (AMD EPYC).", "r²SCAN single point, 5 runs (6 atoms): from 11 s (147 k-points, spin-polarised) to 22 s (480 k-points, spin-polarised, light settings) on 4 vCPUs (AMD EPYC), summing to 87 s.", "r²SCAN relaxation, 2 runs (6 atoms): 17 s (540 k-points, 10 steps) and 22 s (1,470 k-points, 7 steps) on 16 vCPUs (AMD EPYC).", "r²SCAN single point with band energies (6 atoms, 600 k-points, bands at 860 k-points): 17 s on 16 vCPUs (AMD EPYC).", "Together these used 21 vCPU-minutes."]}}